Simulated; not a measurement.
{"formula": "Sr2Zn3Al4Sn", "space_group": "P-4m2", "property": "plasma frequency and Fermi velocity", "method": {"name": "r²SCAN", "program": "The DFT code and BoltzTraP2 26.3.1", "known_error": "In our tests on 28 metals, its plasma frequencies missed the measured ones by 13% in the median and were mostly too high, most of all in the magnets Fe and FeSn, at 1.7 and 2.6 times the measured."}, "notes": ["BoltzTraP2 interpolated the bands from 594 irreducible k-points. The sums over the Fermi surface are at 300 K, without spin–orbit coupling. The plasma frequency is Drude's, unscreened. All electrons are taken to have one mean free path λ, which isn't calculated. Correlations that make electrons heavier are left out."], "values": {"plasma_frequency_eV": 4.43, "rms_fermi_velocity_1e5_m_per_s": 7.66, "resistivity_times_mean_free_path_1e-16_ohm_m2": 21.1, "lowest_plasma_frequency_eV": 2.09, "highest_plasma_frequency_eV": 5.22, "resistivity_times_mean_free_path_along_best_axis_1e-16_ohm_m2": 15.8, "resistivity_times_mean_free_path_along_worst_axis_1e-16_ohm_m2": 63.6}, "structure": {"cell": {"a": 4.349, "c": 11.427}, "sites": [["Sr", "2g", 0, 0.5, 0.2583], ["Zn", "1a", 0, 0, 0], ["Zn", "2g", 0, 0.5, 0.6308], ["Al", "1c", 0.5, 0.5, 0.5], ["Al", "1d", 0, 0, 0.5], ["Al", "2g", 0, 0.5, 0.8533], ["Sn", "1b", 0.5, 0.5, 0]], "relaxed_in": "r²SCAN", "starting_structure": "a calculated one from the Alexandria database"}, "ground_state": {"method": "r²SCAN", "program": "dft", "energy_above_hull_meV_per_atom": 55, "magnetic_order": "none"}, "notes_on_the_results": {"notes": ["The plasma frequency is 5.22 eV in the ab plane and 2.09 along c, with a root mean square of 4.43. On their own k-mesh, these sums have 0.28 states per eV and atom at the Fermi level.", "The resistivity times λ is 15.8 × 10⁻¹⁶ Ω m² in the ab plane and 63.6 along c, with a harmonic mean of 21.1."]}, "run_times": {"this_property": ["r²SCAN single point with band energies (10 atoms, 196 k-points, bands at 45 k-points): 23 s on 4 vCPUs (AMD EPYC).", "r²SCAN single point with band energies, 6 runs (10 atoms, 196 k-points): from 11 s (bands at 243 k-points) to 22 s (bands at 594 k-points) on 16 vCPUs (AMD EPYC), summing to 93 s.", "BoltzTraP2, band interpolation and Boltzmann transport, 4 runs (10 atoms, 5 bands): from 6 s (45 irreducible k-points) to 8 s (594 irreducible k-points) on 4 vCPUs (AMD EPYC), summing to 27 s.", "Together these used 28 vCPU-minutes."]}}